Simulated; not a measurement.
{"formula": "AgGaSe2", "space_group": "I-42d", "property": "the elastic constants, and the bulk, shear and Young's moduli, in a hybrid", "method": {"name": "small strains in a hybrid, starting from the crystal as relaxed in HSEsol", "program": "dft", "run_in": "HSEsol", "as_run": ["The DFT code strained the relaxed crystal in HSEsol. Its stresses are corrected for a coarse k-mesh by runs of r²SCAN."], "in_general": "The crystal is strained slightly along each independent direction, in the hybrid that relaxed it and its own magnetic order. Each cell's atoms are relaxed on a coarse k-mesh, and r²SCAN's change of stress on a fine one corrects for that, except in a magnetic or correlated insulator, or where a strain nearly closes r²SCAN's gap. The moduli are Hill's means at 0 K. The DFT code relaxes the crystal and each strained cell's atoms, and gives the stresses. Our own scripts combine them and fit the constants."}, "notes": ["The DFT code strained the relaxed crystal in HSEsol. Its stresses are corrected for a coarse k-mesh by runs of r²SCAN."], "structure": {"cell": {"a": 5.941, "c": 10.95}, "sites": [["Ag", "4a", 0, 0, 0], ["Ga", "4b", 0, 0, 0.5], ["Se", "8d", 0.2807, 0.25, 0.125]], "relaxed_in": "HSEsol", "starting_structure": "a measured one from the Crystallography Open Database"}, "values": {"bulk_modulus_in_GPa": 62, "shear_modulus_in_GPa": 20, "Young's_modulus_in_GPa": 55}, "notes_on_the_results": {"notes": ["Elastic constants in GPa (atoms relaxed under strains of about 1%, x along a and y in the plane of a and b): C₁₁ = 83.1, C₁₂ = 53.9, C₁₃ = 53.7, C₃₃ = 73.8, C₄₄ = 25.8, C₆₆ = 30.4.", "A polycrystal, by Hill's mean: bulk modulus 62.4 GPa, shear modulus 20.2 GPa, Young's modulus 54.8 GPa, Poisson's ratio 0.35.", "Held at the hybrid's lattice and not its own, and with its atoms relaxed, r²SCAN gives a bulk modulus of 64.9 GPa and a shear modulus of 13.8 GPa."]}, "run_times": {"this_calculation": ["r²SCAN relaxation in a fixed cell for the elastic constants (8 atoms, 245 k-points, 2 steps): 27 s on 4 vCPUs (AMD EPYC).", "r²SCAN relaxation in a fixed cell for the elastic constants, 4 runs (8 atoms, 245 k-points): from 29 s (5 steps) to 2.3 min (8 steps) on 16 vCPUs, summing to 5.2 min.", "HSEsol relaxation in a fixed cell for the elastic constants, 4 runs (8 atoms, 75 k-points): from 2.4 min (4 steps) to 8.7 min (8 steps) on 16 vCPUs (AMD EPYC), summing to 23 min.", "r²SCAN single point for the elastic constants, 8 runs (8 atoms): from 8 s (75 k-points) to 27 s (245 k-points) on 4 vCPUs (AMD EPYC), summing to 2.1 min.", "Together these used 7.7 vCPU-hours."]}}